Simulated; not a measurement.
{"property": "adsorption energy", "adsorbate": "H2", "adsorbate_name": "hydrogen", "adsorbate_formula": "H2", "surface": "bare bixbyite In₂O₃(111)", "series": ["Adsorption of light diatomic gases on bare bixbyite In₂O₃(111), changing the molecule", "Adsorption of H2 on bare oxides, changing the oxide", "Adsorption of H2 on bixbyite In₂O₃(111), changing how the surface is ended"], "definition": "The energy of the slab with one adsorbate, less those of the relaxed clean slab and the free adsorbate, so that a negative one means binding. It has no zero-point, thermal or spin–orbit term.", "method": "Plane-wave PAW DFT, with a dipole correction and Gaussian smearing of 0.01 eV, extrapolated to none. r²SCAN+rVV10 relaxed the slabs at a cutoff of 570 eV with the Γ point. rev-vdW-DF2, RPBE-D3, HSE06-D3 and ωB97M-V are self-consistent single points on those structures, at 510 eV (570 for ωB97M-V). D3 is the dftd3 library's, with zero damping for RPBE and Becke–Johnson damping for HSE06. The free adsorbate is in a box, at Γ. The DFT code's cutoffs are the middle of a smooth edge, and its single points have its search for lower electronic states. The slab's runs have no spin, and that with the adsorbate was tested for a magnetic state.", "slab": "The slab was cut from the bulk crystal, with 3 trilayers, of which the lowest is held. Its back is bare and relaxed. Its cell has 72 O and 48 In, and one adsorbate on one side, which is 0.56 per nm².", "search": "The learned potential PET-MAD with D3 proposed poses from 80 starts and 24 further moves. DFT took a few steps in 10 trials, and went on to relax 4. The search was for the whole molecule, and didn't look for its reactions, whose products may lie much lower. Starts were put in contact, so a barrier may lie between the gas and a structure here.", "known_errors": "Against 25 measured energies of small molecules on bare MgO, TiO₂ and ZnO, r²SCAN+rVV10 passed our check. It missed them by 0.12 eV on average (20% of their mean), always binding too strongly, and changes between like cases by 0.08 eV (23%). The other methods' errors in the energies were 9% in rev-vdW-DF2, 17% in RPBE-D3, 24% in HSE06-D3 and 19% in ωB97M-V. In 76 adsorptions of molecules on silicon and, less often, its oxide and nitride, mostly weak ones, the mean differences from our values corrected to CCSD(T) were 8% (0.05 eV) for r²SCAN+rVV10, 10% for rev-vdW-DF2, 12% for ωB97M-V, 15% for RPBE-D3 and 17% for HSE06-D3. In 70 random cases, two searches that were at least as thorough as this one differed by over 0.05 eV in five (by up to 1.2 eV, or about 50%), and in a sixth only one of them found a minimum with the molecule whole. So a lower structure is missed in a few per cent or more. In 25 cases, 1.3 to 2 times the area moved the energy by 0.02 eV on average (1%), and 0.19 at most. In 27 cases on nine crystalline faces, a slab half as thick again moved it by 0.01 eV on average (1%) and 0.08 at most, but on rutile TiO₂(110) the thickness moved it by up to 0.3 eV (12%).", "adsorption_energy_eV": {"r²SCAN+rVV10": -0.14, "rev-vdW-DF2": -0.1, "RPBE-D3": -0.12, "HSE06-D3": -0.14, "ωB97M-V": -0.15}, "agreement": "The 5 functionals agree on the sign. They span 0.05 eV, or 36% of r²SCAN+rVV10's value.", "in_r²SCAN+rVV10": {"geometry": {"about": "A bond here is a distance within 0.4 Å of the sum of two covalent radii, or 0.3 Å with H.", "binding": "No atom of it is within bonding distance of the surface, and it has no ordinary hydrogen bond.", "pair_that_comes_nearest_to_a_bond_ang": {"adsorbate H to surface In": 2.85}, "height_of_its_lowest_H_over_the_outermost_O_ang": 1.21, "its_most_changed_bonds_free_and_adsorbed_ang": {"H–H": [[0.741, 0.75]]}, "largest_move_in_the_slab_but_for_H_ang": {"In": 0.01}, "shortest_distance_to_its_periodic_images_ang": 13.59}, "parts_of_the_energy_eV": {"straining_the_slab": 0.0, "straining_the_adsorbate": 0.0, "joining_the_two_in_those_shapes": -0.14}, "rVV10's_term_within_the_whole_eV": -0.05, "bader_charges_e": {"net_on_the_adsorbate's_atoms": 0.0}, "dipole_of_the_free_adsorbate_debye": 0.0, "shift_of_the_vacuum_level_on_adsorption_eV": -0.03, "vibrations": {"about": "Harmonic and unscaled. The slab is fixed. Modes against the surface are rough, and those under 100 cm⁻¹ aren't listed.", "free_per_cm": [4434], "adsorbed_per_cm": [4292, 427, 357, 218, 125], "change_of_zero_point_energy_on_adsorption_eV": 0.07}, "structure": {"about": "In Å, from the slab's nearest atom, with z along the outward normal.", "cell_ang": [[14.324, 0.0, 0.0], [-7.162, 12.405, 0.0], [0.0, 0.0, 25.0]], "adsorbate": ["H -3.04 -0.38 1.20", "H -2.30 -0.51 1.20"], "nearest_atoms_of_the_slab": ["O 0.00 0.00 0.00", "In -1.49 1.14 -0.97", "O -1.89 -0.77 -1.86", "In -3.29 -2.35 -1.33", "O -1.57 -3.22 -0.51", "O -5.03 -1.19 -1.37", "O -3.51 1.64 -1.60", "In -0.03 -1.85 -1.10", "In -5.50 1.03 -1.11", "O -1.65 3.20 -0.37"]}}, "orbital_levels_from_the_vacuum_eV": {"about": "A thin slab's edges differ from a thick crystal's, and may be those of either face. An empty level within 1.2 eV of the vacuum is left out.", "r²SCAN+rVV10": {"clean_slab_over_the_whole_zone": {"highest_filled": -6.5, "lowest_empty": -5.09}, "free_adsorbate": {"highest_filled": -10.78}, "with_the_adsorbate_on_the_mesh": {"highest_filled": -6.48, "lowest_empty": -5.04, "shares_of_those_on_the_adsorbate": [0.0, 0.0]}}, "HSE06": {"clean_slab_over_the_whole_zone": {"highest_filled": -7.18, "lowest_empty": -4.79}, "free_adsorbate": {"highest_filled": -11.59}, "with_the_adsorbate_on_the_mesh": {"highest_filled": -7.17, "lowest_empty": -4.75, "shares_of_those_on_the_adsorbate": [0.0, 0.0]}}}, "runs_below": "They are those on the slab with its adsorbate, and any that ran out of memory. The references' had like inputs, and are left out with their warnings. The first steps were stopped after six on purpose, which the DFT code can call a failure.", "run_times": ["search for poses with the learned potential PET-MAD-S 1.6.0 and D3 (122 atoms): 583 s on 16 vCPUs (Intel Xeon).", "r²SCAN+rVV10 first steps from several poses in the DFT code, 3 runs (122 atoms): 139 to 1,082 s each on 8 vCPUs (AMD EPYC, Intel Xeon).", "r²SCAN+rVV10 relaxation, 4 runs (122 atoms): 108 to 253 s each on 8 vCPUs (AMD EPYC, Intel Xeon).", "r²SCAN+rVV10 forces at displaced structures, for vibrations, in the DFT code (122 atoms): 667 s on 8 vCPUs (Intel Xeon).", "r²SCAN+rVV10 single point, 2 runs (122 atoms): 191 to 206 s each on 8 vCPUs (AMD EPYC, Intel Xeon).", "rev-vdW-DF2 and RPBE single points (122 atoms): 66 s on 8 vCPUs (AMD EPYC).", "HSE06 single point (122 atoms): 691 s on 8 vCPUs (Intel Xeon).", "run in the DFT code that needed more memory: 608 s on 8 vCPUs (AMD EPYC).", "ωB97M-V single point (122 atoms): 905 s on 16 vCPUs (Intel Xeon)."]}